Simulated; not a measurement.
{"formula": "Ca5Rh2Au2", "space_group": "Cmce", "property": "relaxed structure and formation energy", "method": {"name": "r²SCAN", "program": "dft", "known_error": "On alloys and other crystals with few anions or none in our tests, it missed measured formation enthalpies by 0.05 eV per atom and volumes by 1.5% on average. Its competing phases and elements may have used any of our builds. Put on one zero, their energies agreed within 0.13 meV per atom in nine of ten, but about one magnetic run in fifty ended in another state."}, "notes": ["A learned potential took the relaxation's first steps, and DFT finished it. No distortion of lower symmetry was looked for, except any that an order of spins or orbitals brings, so the crystal may be unstable against one.", "The values with spin–orbit coupling rest on a further run, with no atom moved. All the others leave it out.", "The hull is built from a list of measured and predicted phases of these elements, in the same method. Most of those were relaxed by a learned potential and then loosely by DFT, which in a few left the potential's cell as it was.", "In our tests the cohesive energies of 22 transition metals missed by 0.4 eV per atom on average, and a compound carries its elements' errors in proportion.", "The states at the Fermi level are averaged over about 0.1 eV.", "A label such as Ca1 counts that element's sites, in the structure's order.", "The formation energy is relative to fcc Ca, fcc Rh and fcc Au.", "Our list of phases has no other structure of this formula, so none was compared."], "caution": "Some of these results are doubtful; see the notes after them.", "structure": {"cell": {"a": 15.305, "b": 7.634, "c": 7.611}, "sites": [["Ca", "4a", 0, 0, 0], ["Ca", "16g", 0.1309, 0.1721, 0.3314], ["Rh", "8f", 0, 0.1211, 0.6197], ["Au", "8d", 0.2066, 0, 0]], "relaxed_in": "r²SCAN", "before_relaxation": {"source": "a calculated one from the Alexandria database", "space_group": "Cmce", "cell": {"a": 15.384, "b": 7.689, "c": 7.664}, "sites": [["Ca", "4a", 0, 0, 0], ["Ca", "16g", 0.1305, 0.1716, 0.3317], ["Rh", "8f", 0, 0.1233, 0.6219], ["Au", "8d", 0.2068, 0, 0]]}}, "values": {"formation_energy_eV_per_atom": -0.544, "energy_above_hull_meV_per_atom": 52, "cohesive_energy_eV_per_atom": 3.67, "band_gap_eV": 0.0, "states_at_fermi_level_per_eV_per_atom": 0.42, "unenhanced_sommerfeld_coefficient_mJ_per_K2_per_mol_of_atoms": 0.98, "density_g_per_cm3": 5.98, "volume_Å3_per_atom": 24.7, "magnetic_order": "none", "list_of_orders": [{"order": "parallel spins", "energy_meV_per_magnetic_atom": -1.4}, {"order": "no moments", "energy_meV_per_magnetic_atom": 0}], "formation_energy_with_spin_orbit_eV_per_atom": -0.536, "band_gap_with_spin_orbit_eV": 0.0, "states_at_fermi_level_with_spin_orbit_per_eV_per_atom": 0.46, "dimensions_of_bonding": 3, "is_polar": false, "nearest_neighbours_Å": {"Rh–Rh": 2.6, "Ca–Rh": 3.0, "Ca–Au": 3.04}, "neighbours": {"Ca1": "4 Rh (2 at 3.03 and 2 at 3.04 Å), 2 Au at 3.16 Å and 8 Ca (4 at 3.45 and 4 at 3.48 Å)", "Ca2": "3 Rh (1 at 3.00, 1 at 3.02 and 1 at 3.03 Å), 3 Au (1 at 3.04, 1 at 3.07 and 1 at 3.09 Å) and 2 Ca at 3.45 and 3.48 Å", "Rh": "1 Rh at 2.60 Å and 8 Ca at 3.00 to 3.04 Å", "Au": "7 Ca at 3.04 to 3.16 Å"}, "lowest_mixture_of_other_formulas": [{"formula": "Ca3Au2", "space_group": "R-3", "share_of_atoms": 0.444, "formation_energy_eV_per_atom": -0.747, "structure_is_by_analogy": true}, {"formula": "Ca5Rh2Au", "space_group": "I4/mcm", "share_of_atoms": 0.356, "formation_energy_eV_per_atom": -0.49, "structure_is_by_analogy": true}, {"formula": "CaRh2", "space_group": "P6_3/mmc", "share_of_atoms": 0.2, "formation_energy_eV_per_atom": -0.448, "structure_is_by_analogy": true}], "energy_above_that_mixture_meV_per_atom": 52}, "notes_on_the_results": {"notes": ["This is the lowest state found from eight collinear starts. The list's distances and energies, per Rh, are from rougher runs with fewer k-points, on the structure relaxed from parallel spins. The differences below zero are too small for those runs to tell, and the lowest had no final run."]}, "run_times": {"relaxation_and_ground_state": ["The learned potential PET-MAD, first guess at the structure, which DFT may not use (18 atoms): 10 s on 4 vCPUs (Intel Xeon).", "r²SCAN single point, 3 runs (18 atoms): from 24 s (96 k-points, light settings) to 66 s (3×3×3 k-mesh, spin-polarised) on 4 vCPUs (Intel Xeon), summing to 2.2 min.", "r²SCAN single point, 10 runs: from 13 s (18 atoms, 128 k-points, light settings) to 6.5 min (36 atoms, 64 k-points, spin-polarised, light settings) on 16 vCPUs, summing to 9.7 min.", "r²SCAN relaxation (18 atoms, 90 k-points, 5 steps): 9 s on 16 vCPUs (AMD EPYC).", "r²SCAN single point with band energies (18 atoms, 96 k-points, bands at 95 k-points): 44 s on 16 vCPUs (Intel Xeon).", "r²SCAN single point with density of states (18 atoms, 48 k-points, 384-point k-mesh for the density of states): 20 s on 16 vCPUs (Intel Xeon).", "r²SCAN+SOC single point with density of states (18 atoms, 48 k-points, 384-point k-mesh for the density of states): 1.9 min on 16 vCPUs (Intel Xeon).", "Together these used 3.6 vCPU-hours."]}}